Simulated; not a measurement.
{"what": "The least recoil energy that knocks Hf off a surface, as in sputtering and in the ion step of plasma atomic layer etching", "surface": "bare monoclinic HfO₂(-111), then modified (O replaced by 2 Br: 4 in the cell, or 3.1 per nm²)", "kick": "It's given to the Hf atom, along the outward normal.", "series": "Other records change the material, its ending, the modifier, its coverage, the kicked atoms or the angle.", "method": "Born–Oppenheimer molecular dynamics in plane-wave PAW DFT, with r²SCAN in VASP, a cutoff of 400 eV and no dipole correction. It has Γ alone, Gaussian smearing of 0.08 eV, whose free energy it follows, and the PAW files Br, Hf_pv and O.", "search": "The kicked atoms are given one common velocity, and the rest start still, at 0 K. Velocity Verlet moves them on VASP's forces, with no thermostat and a time step that keeps each move under about 0.1 Å. As bonds stretch, the electrons are solved again from spin-polarised starts, and a lower state is taken. A trial near the threshold then goes back to about where that state became the lower. The energy that it still gains is added to the outward motion of the kicked atoms and their ligands. A trial ends once the leading atom has turned back, or has come clear, with whatever it carries, by 2.5 Å more than the covalent radii's sum and at least 4 Å, or by 0.8 Å less once it's over the whole slab and pulled by under 0.2 eV/Å. One that does neither in 1.6 ps or 700 steps, or that nears the slab's next image, counts as not leaving. One that is clear counts as leaving if it has energy to spare. That is its kinetic energy along the normal, less the binding that remains and the numerical drift of the total energy, of which a hot molecule, or one with atoms that weren't kicked, is charged only its rise's share. The binding comes from the slab and the fragment calculated apart, each neutral and as it stands. Kicks are tried until one that takes it off and one that doesn't lie within 6%. That assumes that a stronger kick never does less, which can fail where the atom runs into others or can take them with it. Where that seemed likely, a weaker kick was tried too.", "limits": "This is one site and one direction, and counts only the first flight. What leaves is taken to be neutral, and the electrons stay in their lowest state that was found. Their total spin is free to change, which a real flight may be too quick for, and would then cost more. There are no vibrations, which would spread the threshold, and no spin–orbit coupling, which would lower it for a heavy open-shell atom. It isn't the ion energy at which sputtering begins, since an ion passes on only part of its energy, and that has to be turned outwards.", "check_against_measurements": "Three thresholds in r²SCAN were checked against electron-beam damage. A threshold's largest part is the energy to free an atom, which was checked by 24 elements' cohesive energies, without zero-point or spin–orbit terms. In r²SCAN those are a mean of 0.36 eV (6%) off, and the differences between elements 0.51 eV (25%), of which 94% have the right sign. The three thresholds meet the marks that were set beforehand, and those differences miss theirs, of 20%. Neither check has a surface of this sort, so it's unchecked.", "slab": "Hf₃₆Br₈O₆₈, over 131 Å². The slab was cut from the bulk crystal, with 3 trilayers, of which the lowest is held. Its back is bare and relaxed. The modified layer is the lowest, in r²SCAN+rVV10 in our DFT code, of those that learned potentials proposed after 8,916 trial structures. A plasma leaves a layer that is less ordered, and often thicker. Its lattice is r²SCAN+rVV10's, from our DFT code. Its free atoms were relaxed in r²SCAN in VASP, to a largest force of 0.04 eV/Å.", "threshold_in_r²SCAN": {"eV": 24.2, "between_eV": [23.6, 24.9], "found": "as the middle of those two kicks, to within 2.7%", "the_Hf_leaves_just_above_it_as": "HfO₂"}, "the_kicked_atoms": {"about": "In r²SCAN, before the kick. Bonds are judged by distance, up to 1.25 times the covalent radii's sum, but none is counted between a compound's cations, and only one for an H on a non-metal. Bader's charges scatter by about 0.1 e between like atoms.", "kicked_mass_Da": 178.5, "depth_of_the_Hf_under_the_highest_atom_Å": 2.8, "bonds_to_the_rest_Å": {"Hf–O": [1.95, 2.02, 2.02, 2.04, 2.22], "Hf–Br": [2.85]}, "in_the_way": "Going straight, a kicked Hf would pass 2.25 Å from Br 106. They're 2.85 Å apart at rest, and their covalent radii sum to 2.95. So it probably has to squeeze past, and the threshold may not be a measure of its bonds alone.", "Bader_charges_e": {"the_kicked_Hf": 2.54, "mean_of_the_atoms_that_hold_it": {"Br": -0.64, "O": -1.3}}, "the_slab's_gap_on_these_k_points_eV": 3.29}, "frozen_removal_energy": {"about": "The energy to take the kicked atoms far away with every atom frozen, theirs and the slab's, as single points on the r²SCAN structure. The slab and the free atoms are each neutral, and each the lowest that a few starting spins led to. The other methods start from r²SCAN's electronic states, and only rVV10 has long-range dispersion. Nothing relaxes, so it's more than a desorption energy.", "eV": {"r²SCAN": 23.23, "r²SCAN+rVV10": 23.59, "PBEsol": 23.13, "RPBE": 20.7, "HSE06": 23.46}, "the_methods": "agree that it costs energy", "spread_eV": 2.88, "spread_%_of_r²SCAN's": 12.4, "moments_in_r²SCAN_μB": {"free Hf": 2, "the slab that is left": 4.0}}, "trials_in_r²SCAN": [{"kick_eV": 20.06, "outcome": "the Hf turned back", "after_fs": 507, "steps_calculated": 213, "highest_rise_Å": 4.98, "drift_of_the_total_energy_%_of_the_kick": 5.3}, {"kick_eV": 22.37, "outcome": "the Hf turned back", "after_fs": 290, "steps_calculated": 141, "highest_rise_Å": 4.48, "drift_of_the_total_energy_%_of_the_kick": 3.3}, {"kick_eV": 23.6, "outcome": "the Hf turned back", "after_fs": 372, "steps_calculated": 167, "highest_rise_Å": 5.07, "drift_of_the_total_energy_%_of_the_kick": 3.3}, {"kick_eV": 24.9, "outcome": "HfO₂ leaves", "after_fs": 407, "steps_calculated": 204, "highest_rise_Å": 7.21, "binding_that_remains_eV": 0.33, "spare_eV": 0.28, "gained_by_changes_of_spin_state_eV": 0.03, "drift_of_the_total_energy_%_of_the_kick": 3.2}, {"kick_eV": 26.27, "outcome": "HfBrO₂ leaves", "after_fs": 434, "steps_calculated": 223, "highest_rise_Å": 8.01, "binding_that_remains_eV": 1.01, "spare_eV": 0.38, "gained_by_changes_of_spin_state_eV": 0.04, "drift_of_the_total_energy_%_of_the_kick": 3.1}, {"kick_eV": 27.72, "outcome": "HfBrO₂ leaves", "after_fs": 393, "steps_calculated": 207, "highest_rise_Å": 8.16, "spare_eV": 0.99, "gained_by_changes_of_spin_state_eV": 0.03, "drift_of_the_total_energy_%_of_the_kick": 3.0}, {"kick_eV": 32.82, "outcome": "HfO₂ leaves", "after_fs": 206, "steps_calculated": 140, "highest_rise_Å": 6.92, "kinetic_energy_along_the_normal_eV": 7.92, "binding_that_remains_eV": 0.3, "spare_eV": 7.21, "drift_of_the_total_energy_%_of_the_kick": 2.3}], "the_slowest_flight_that_left": {"about": "In r²SCAN, after the kick of 24.9 eV. The rise, the kinetic energy and the pull are along the normal, for the centre of mass of the kicked atoms with any ligands that hung on them, less any that have broken away. Their moment is that within the PAW spheres, which hold only part of it.", "columns": ["fs", "rise_Å", "kinetic_energy_eV", "the_cell's_potential_energy_eV", "pull_back_eV_per_Å", "moment_μB"], "rows": [[10.05, 0.51, 22.93, 1.9, 5.96, 0.0], [21.27, 1.05, 19.26, 4.99, 7.34, 0.0], [33.59, 1.58, 15.5, 6.78, 6.7, 0.0], [44.83, 2.02, 12.56, 8.35, 6.86, 0.0], [59.81, 2.53, 8.94, 10.79, 7.18, 0.0], [77.3, 3.02, 5.82, 12.91, 4.77, 0.0], [98.55, 3.51, 4.58, 13.9, 2.3, 0.0], [123.38, 4.0, 2.52, 14.62, 5.23, 0.0], [165.72, 4.52, 0.99, 14.92, -0.37, 0.0], [220.11, 5.02, 0.98, 16.92, -2.53, 0.03], [262.42, 5.53, 1.46, 16.06, 0.0, 0.04], [302.27, 6.03, 1.31, 17.09, 0.66, 0.02], [345.13, 6.52, 1.18, 17.73, 0.2, 0.0], [390.1, 7.03, 1.19, 17.47, 1.44, 0.0]], "hardest_pull_eV_per_Å": 7.34, "at_a_rise_of_Å": 1.05, "as_HfO₂_comes_clear": {"angle_from_the_normal_deg": 55, "kinetic_energy_of_its_sideways_motion_eV": 1.84, "kinetic_energy_of_its_rotation_and_vibration_eV": 0.75, "kinetic_energy_of_the_slab_eV": 4.92, "largest_move_of_an_atom_of_the_slab_Å": 1.97}}, "least_energy_of_a_particle_that_could_give_the_kick": {"about": "By the kinematics of one elastic head-on collision, from the r²SCAN threshold. They hold only for one direct hit from behind the atom, as by an electron that has crossed a thin foil, and aren't thresholds for a plasma's ions.", "an_ion_eV": {"He": 283.0, "Ne": 66.4, "Ar": 40.6, "Kr": 27.9, "Xe": 24.8}, "an_electron_keV": 998.0}, "tests_of_the_method": {"The frozen removal energy in r²SCAN on a shifted 2×2 mesh": {"eV": 23.26, "difference_eV": 0.03, "difference_%": 0.1}}, "structure": {"about": "In Å, with atoms counted from 0.", "cell": [[11.87, 0.0, 0.0], [-4.945, 11.033, 0.0], [0.0, 0.0, 24.3]], "symbols": ["O", "O", "O", "O", "O", "O", "O", "O", "O", "Hf", "Hf", "Hf", "O", "O", "O", "Hf", "Hf", "Hf", "Hf", "Hf", "Hf", "O", "O", "O", "Hf", "Hf", "Hf", "O", "O", "O", "O", "O", "O", "O", "O", "O", "O", "O", "O", "O", "O", "O", "O", "O", "O", "Hf", "Hf", "Hf", "O", "O", "O", "Hf", "Hf", "Hf", "Hf", "Hf", "Hf", "O", "O", "O", "Hf", "Hf", "Hf", "O", "O", "O", "O", "O", "O", "O", "O", "O", "O", "O", "O", "O", "O", "O", "O", "O", "O", "Hf", "Hf", "Hf", "O", "O", "Hf", "Hf", "Hf", "Hf", "Hf", "Hf", "O", "O", "O", "Hf", "Hf", "Hf", "O", "O", "O", "O", "Br", "O", "Br", "O", "Br", "Br", "Br", "Br", "Br", "Br"], "positions": [[-3.286, 10.529, 2.0], [2.319, 6.852, 2.0], [7.924, 3.174, 2.0], [4.985, 4.093, 2.448], [10.59, 0.416, 2.448], [-0.62, 7.771, 2.448], [4.385, 0.5, 2.553], [5.045, 7.855, 2.553], [-1.22, 4.177, 2.553], [-1.768, 9.662, 2.904], [3.837, 5.984, 2.904], [9.442, 2.306, 2.904], [2.559, 4.306, 2.949], [8.164, 0.628, 2.949], [-3.046, 7.983, 2.949], [3.79, 2.556, 3.16], [4.451, 9.911, 3.16], [-1.815, 6.234, 3.16], [0.645, 3.773, 3.445], [6.25, 0.095, 3.445], [6.91, 7.45, 3.445], [1.771, 1.988, 3.136], [2.431, 9.343, 3.136], [8.036, 5.665, 3.136], [0.579, 0.316, 3.425], [1.239, 7.671, 3.425], [6.844, 3.994, 3.425], [5.826, 2.098, 3.943], [6.486, 9.454, 3.943], [0.221, 5.776, 3.943], [0.09, 9.564, 4.154], [5.695, 5.886, 4.154], [-0.571, 2.208, 4.154], [-2.697, 10.416, 4.492], [2.908, 6.738, 4.492], [8.513, 3.06, 4.492], [3.714, 2.896, 5.11], [4.401, 10.241, 5.12], [-1.878, 6.562, 5.132], [1.014, 3.846, 5.5], [6.632, 0.152, 5.496], [7.313, 7.51, 5.512], [0.232, 0.271, 5.726], [0.903, 7.649, 5.743], [6.502, 3.963, 5.724], [5.465, 2.039, 6.035], [6.175, 9.356, 6.015], [-0.137, 5.728, 6.065], [4.217, 0.426, 6.238], [4.891, 7.774, 6.191], [-1.376, 4.085, 6.284], [0.373, 9.618, 6.3], [5.978, 5.932, 6.3], [-0.282, 2.254, 6.277], [-2.686, 10.862, 6.452], [2.935, 7.195, 6.452], [8.538, 3.468, 6.481], [-1.564, 9.05, 6.54], [4.048, 5.378, 6.543], [9.671, 1.654, 6.529], [2.766, 3.809, 6.724], [8.386, 0.107, 6.722], [-2.789, 7.458, 6.783], [1.747, 1.836, 7.049], [2.472, 9.202, 7.069], [8.07, 5.463, 7.073], [1.645, 5.626, 7.251], [7.234, 1.916, 7.203], [-3.97, 9.292, 7.276], [4.439, 2.93, 7.547], [5.166, 10.189, 7.575], [-1.118, 6.571, 7.619], [0.465, 10.006, 8.347], [6.05, 6.442, 8.356], [-0.268, 2.637, 8.398], [-2.417, 10.969, 8.576], [3.247, 7.26, 8.577], [8.881, 3.375, 8.674], [2.363, 3.678, 8.82], [8.17, 0.13, 8.842], [-3.232, 7.352, 8.87], [1.51, 1.706, 9.164], [2.136, 9.04, 9.158], [7.755, 5.382, 9.122], [0.177, 0.166, 9.457], [6.451, 3.836, 9.142], [2.05, 5.699, 9.41], [7.367, 1.998, 9.392], [-3.576, 9.35, 9.433], [4.47, 3.244, 9.547], [5.221, 10.449, 9.511], [-1.098, 6.973, 9.739], [5.551, 1.333, 9.274], [6.355, 8.774, 9.803], [0.113, 5.136, 9.658], [-0.722, 10.882, 9.799], [4.909, 7.167, 9.874], [-1.198, 3.683, 9.805], [4.085, 5.201, 9.82], [3.276, 1.697, 10.195], [3.944, 9.029, 10.166], [-2.358, 5.3, 10.121], [-5.793, 2.741, 11.859], [0.9, 7.5, 9.417], [8.93, 10.347, 11.849], [-1.531, 8.946, 9.737], [4.448, 12.557, 11.259], [2.791, 6.704, 11.85], [0.614, 2.82, 11.569], [-0.935, 6.993, 12.308], [1.151, 10.084, 11.51], [6.763, 6.245, 11.548]], "held_atoms": [0, 1, 2, 3, 4, 5, 6, 7, 8, 9, 10, 11, 12, 13, 14, 15, 16, 17, 18, 19, 20, 21, 22, 23, 24, 25, 26, 27, 28, 29, 30, 31, 32, 33, 34, 35], "kicked_atoms": [90], "direction_of_the_kick": [0, 0, 1], "moves_of_over_0.2_Å_by_the_end_of_the_trial_at_24.9_eV": {"O 65": [-0.09, 0.07, 0.2], "O 67": [-0.16, 0.26, 0.05], "O 69": [-0.05, -0.08, 0.24], "O 75": [0.21, 0.05, -0.14], "O 76": [0.04, 0.25, 0.11], "O 78": [-0.18, -0.09, 0.05], "O 79": [-0.22, -0.14, -0.04], "O 84": [0.16, -0.09, 0.18], "O 85": [-0.03, 0.02, 0.57], "Hf 86": [-0.31, -0.07, -0.08], "Hf 88": [0.05, 0.16, -0.12], "Hf 89": [-0.02, -0.07, 0.46], "Hf 90": [2.92, -3.82, 7.21], "O 92": [-0.03, 0.12, 0.6], "O 93": [2.66, -2.39, 8.47], "O 94": [-0.22, 0.06, 0.21], "Hf 96": [-0.16, -0.3, 0.06], "Hf 97": [-0.24, -0.01, 0.04], "O 98": [-0.19, -0.05, 0.19], "O 99": [-0.18, -0.19, 0.11], "O 100": [4.79, -3.56, 5.39], "O 101": [-0.17, 0.1, 0.08], "Br 102": [-1.75, 0.54, 0.72], "Br 104": [-1.35, -0.76, 0.98], "O 105": [-0.14, 0.08, 0.44], "Br 106": [-0.53, 0.59, 0.11], "Br 107": [0.32, 0.96, -0.09], "Br 108": [-0.44, -0.43, -0.03], "Br 110": [0.35, 0.27, 0.03], "Br 111": [-0.15, 0.86, 0.04]}}, "run_times": ["r²SCAN relaxation in VASP (112 atoms): 669 s on 32 vCPUs (Intel Xeon).", "single point in VASP (r²SCAN), 8 runs (108 to 112 atoms): 118 to 2,385 s each on 32 vCPUs (AMD EPYC, Intel Xeon).", "single points of a free atom or molecule in VASP, in several spin states (r²SCAN), 5 runs (1 to 4 atoms): 86 to 712 s each on 16 vCPUs (AMD EPYC, Intel Xeon).", "a leg of a r²SCAN trajectory in VASP, 36 runs (112 atoms): 699 to 7,170 s each on 32 vCPUs (AMD EPYC, Intel Xeon).", "single points in VASP (r²SCAN, r²SCAN+rVV10, PBEsol, RPBE), 2 runs (111 to 112 atoms): 282 to 603 s each on 32 vCPUs (AMD EPYC, Intel Xeon).", "single points of a free atom or molecule in VASP, in several spin states (r²SCAN, r²SCAN+rVV10, PBEsol, RPBE) (1 atoms): 642 s on 16 vCPUs (AMD EPYC).", "r²SCAN single point in VASP, with Bader's charges by critic2 (112 atoms): 385 s on 32 vCPUs (AMD EPYC).", "single points in VASP (r²SCAN, HSE06), 2 runs (111 to 112 atoms): 1,345 to 4,195 s each on 32 vCPUs (AMD EPYC, Intel Xeon).", "single points of a free atom or molecule in VASP, in several spin states (r²SCAN, HSE06) (1 atoms): 798 s on 16 vCPUs (Intel Xeon)."]}